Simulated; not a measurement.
{"series": "Core levels after adsorption of the compounds MCl4 on β-Si₃N₄(0001) with 6.0 NH₂ and 6.0 NH per nm²", "what_changes": "the central atom M", "about": "These values are gathered from the members' own records, and the series may have further members that aren't given here. A pair of members is compared in the methods that have both. The methods disagree on it if two put it in opposite orders, each by more than any stated margin, and it's otherwise too close to tell if one is within that margin. Signs are counted likewise. A percentage is null where the mean size is within the margin. Agreement between methods doesn't show that they're right.", "quantities": [{"quantity": "shift of the named atom's line from the free molecule's, in eV", "methods_and_checks": ["Plane-wave PAW DFT in VASP 6.6.1, as the difference of total energies with and without a core hole, corrected on a surface for the hole's periodic images. Each functional takes the same structure, which r²SCAN+rVV10 in our DFT code relaxed, mostly from a learned potential's proposal. Each element's binding energies are tied to one measured line, so the functionals' agreement on their size shows little, and it's their changes between members that test them. The runs have a frozen core, and on our test molecules r²SCAN's 2p shifts of Al, Si, P and S were on average 6 to 7% larger than all-electron PySCF's, by up to 0.6 eV, and some metals' were off by as large a share or more. A small shift whose initial- and final-state parts nearly cancel can be off by a larger one. A member with unlike atoms of an element gives the sort that its note names. Unless the quantity names an element, that atom can be of another element from one member to the next, as the one that binds comes first. Outside metals each face has its own zero, its vacuum level, so a change of binding energy between faces includes that of their potentials, and spectra wouldn't show it as it stands. Members can differ in their site and coverage, and their own records have the known errors."], "members": [{"member": "SiCl4", "note": "2p3/2 of Si in SiCl4, bonded to 4 Cl, and to N of the surface; counted from free SiCl4's Si bonded to 4 Cl; its own record has a doubt; its sort is unchecked against measurements", "r²SCAN": -2.86, "HSE06": -2.85, "PBEsol": -2.89}, {"member": "GeCl4", "note": "3d5/2 of Ge in GeCl4, bonded to 4 Cl, and to N of the surface; counted from free GeCl4's Ge bonded to 4 Cl; its own record has a doubt; its sort is unchecked against measurements", "r²SCAN": -4.01, "HSE06": -4.0, "PBEsol": -3.98}, {"member": "ZrCl4", "note": "3d5/2 of Zr in ZrCl4, bonded to 4 Cl, and to N of the surface; counted from free ZrCl4's Zr bonded to 4 Cl; its sort is unchecked against measurements", "r²SCAN": -3.9, "HSE06": -3.9, "PBEsol": -3.89}, {"member": "SnCl4", "note": "3d5/2 of Sn in SnCl4, bonded to 4 Cl, and to N of the surface; counted from free SnCl4's Sn bonded to 4 Cl; its own record has a doubt; its sort is unchecked against measurements. Its energy was slow to settle, probably as electrons drifted into a level that the hole pulls down, so every functional's value may include some or all of that transfer. Its values, but for PBEsol's, are from a second start, which stops sooner, with less transfer of electrons, and where a transfer is real the first may be the better.", "r²SCAN": -3.17, "HSE06": -3.12, "PBEsol": -3.23}, {"member": "HfCl4", "note": "4f7/2 of Hf in HfCl4, bonded to 4 Cl, and to N of the surface; counted from free HfCl4's Hf bonded to 4 Cl; its sort is unchecked against measurements", "r²SCAN": -3.92, "HSE06": -3.93, "PBEsol": -3.91}], "agreement": {"margin": 0.1, "all methods": {"on_each_member's_sign": {"agree": 5, "disagree": 0}, "on_each_pair's_order": {"agree": 7, "disagree": 0, "too_close_to_tell": 3}}, "HSE06 against r²SCAN": {"on_each_member's_sign": {"agree": 5, "disagree": 0}, "on_each_pair's_order": {"agree": 7, "disagree": 0, "too_close_to_tell": 3}, "mean_difference": 0.012, "mean_absolute_difference_as_percent_of_the_mean_size": 0.4, "mean_absolute_difference_in_changes_between_members_as_percent_of_their_mean_size": 4.3}, "PBEsol against r²SCAN": {"on_each_member's_sign": {"agree": 5, "disagree": 0}, "on_each_pair's_order": {"agree": 7, "disagree": 0, "too_close_to_tell": 3}, "mean_difference": -0.008, "mean_absolute_difference_as_percent_of_the_mean_size": 0.8, "mean_absolute_difference_in_changes_between_members_as_percent_of_their_mean_size": 7.2}}}, {"quantity": "Cl 2p3/2 binding energy from the clean face's vacuum level, in eV", "methods_and_checks": ["Plane-wave PAW DFT in VASP 6.6.1, as the difference of total energies with and without a core hole, corrected on a surface for the hole's periodic images. Each functional takes the same structure, which r²SCAN+rVV10 in our DFT code relaxed, mostly from a learned potential's proposal. Each element's binding energies are tied to one measured line, so the functionals' agreement on their size shows little, and it's their changes between members that test them. The runs have a frozen core, and on our test molecules r²SCAN's 2p shifts of Al, Si, P and S were on average 6 to 7% larger than all-electron PySCF's, by up to 0.6 eV, and some metals' were off by as large a share or more. A small shift whose initial- and final-state parts nearly cancel can be off by a larger one. A member with unlike atoms of an element gives the sort that its note names. Unless the quantity names an element, that atom can be of another element from one member to the next, as the one that binds comes first. Outside metals each face has its own zero, its vacuum level, so a change of binding energy between faces includes that of their potentials, and spectra wouldn't show it as it stands. Members can differ in their site and coverage, and their own records have the known errors."], "members": [{"member": "SiCl4", "note": "2p3/2 of Cl in SiCl4, bonded to Si; the mean of 2 at 202.67 and 2 at 203.61 in r²SCAN; its own record has a doubt; its sort is unchecked against measurements", "r²SCAN": 203.14, "HSE06": 203.11, "PBEsol": 203.15}, {"member": "GeCl4", "note": "2p3/2 of Cl in GeCl4, bonded to Ge; the mean of 2 at 201.59 and 2 at 202.57 in r²SCAN; its own record has a doubt; its sort is unchecked against measurements", "r²SCAN": 202.08, "HSE06": 202.05, "PBEsol": 202.13}, {"member": "ZrCl4", "note": "2p3/2 of Cl in ZrCl4, bonded to Zr; its sort is unchecked against measurements", "r²SCAN": 202.05, "HSE06": 202.05, "PBEsol": 202.1}, {"member": "SnCl4", "note": "2p3/2 of Cl in SnCl4, bonded to Sn; its sort is unchecked against measurements", "r²SCAN": 202.75, "HSE06": 202.73, "PBEsol": 202.76}, {"member": "HfCl4", "note": "2p3/2 of Cl in HfCl4, bonded to Hf; its sort is unchecked against measurements", "r²SCAN": 202.16, "HSE06": 202.15, "PBEsol": 202.2}], "agreement": {"margin": 0.1, "all methods": {"on_each_member's_sign": {"agree": 5, "disagree": 0}, "on_each_pair's_order": {"agree": 7, "disagree": 0, "too_close_to_tell": 3}}, "HSE06 against r²SCAN": {"on_each_member's_sign": {"agree": 5, "disagree": 0}, "on_each_pair's_order": {"agree": 7, "disagree": 0, "too_close_to_tell": 3}, "mean_difference": -0.018, "mean_absolute_difference_as_percent_of_the_mean_size": 0.0, "mean_absolute_difference_in_changes_between_members_as_percent_of_their_mean_size": 2.8}, "PBEsol against r²SCAN": {"on_each_member's_sign": {"agree": 5, "disagree": 0}, "on_each_pair's_order": {"agree": 7, "disagree": 0, "too_close_to_tell": 3}, "mean_difference": 0.032, "mean_absolute_difference_as_percent_of_the_mean_size": 0.0, "mean_absolute_difference_in_changes_between_members_as_percent_of_their_mean_size": 4.2}}}, {"quantity": "shift from the substrate's own line, of a surface atom that the species has changed, in eV", "methods_and_checks": ["Plane-wave PAW DFT in VASP 6.6.1, as the difference of total energies with and without a core hole, corrected on a surface for the hole's periodic images. Each functional takes the same structure, which r²SCAN+rVV10 in our DFT code relaxed, mostly from a learned potential's proposal. Each element's binding energies are tied to one measured line, so the functionals' agreement on their size shows little, and it's their changes between members that test them. The runs have a frozen core, and on our test molecules r²SCAN's 2p shifts of Al, Si, P and S were on average 6 to 7% larger than all-electron PySCF's, by up to 0.6 eV, and some metals' were off by as large a share or more. A small shift whose initial- and final-state parts nearly cancel can be off by a larger one. A member with unlike atoms of an element gives the sort that its note names. Unless the quantity names an element, that atom can be of another element from one member to the next, as the one that binds comes first. Outside metals each face has its own zero, its vacuum level, so a change of binding energy between faces includes that of their potentials, and spectra wouldn't show it as it stands. Members can differ in their site and coverage, and their own records have the known errors."], "members": [{"member": "SiCl4", "note": "1s of surface N bonded to 2 H and Si, and to Si of the species; its own record has a doubt; its sort is unchecked against measurements", "r²SCAN": 2.99, "HSE06": 3.02, "PBEsol": 2.79}, {"member": "GeCl4", "note": "1s of surface N bonded to H and Si, and to Ge of the species; its own record has a doubt; its sort is unchecked against measurements", "r²SCAN": 0.89, "HSE06": 0.9, "PBEsol": 0.85}, {"member": "ZrCl4", "note": "1s of surface N bonded to H and Si, and to Zr of the species; its sort is unchecked against measurements", "r²SCAN": 0.14, "HSE06": 0.15, "PBEsol": 0.12}, {"member": "SnCl4", "note": "1s of surface N bonded to 2 H and Si, and to Sn of the species; its sort is unchecked against measurements", "r²SCAN": 2.65, "HSE06": 2.71, "PBEsol": 2.46}, {"member": "HfCl4", "note": "1s of surface N bonded to H and Si, and to Hf of the species; its sort is unchecked against measurements", "r²SCAN": 0.15, "HSE06": 0.16, "PBEsol": 0.13}], "agreement": {"margin": 0.1, "all methods": {"on_each_member's_sign": {"agree": 5, "disagree": 0}, "on_each_pair's_order": {"agree": 9, "disagree": 0, "too_close_to_tell": 1}}, "HSE06 against r²SCAN": {"on_each_member's_sign": {"agree": 5, "disagree": 0}, "on_each_pair's_order": {"agree": 9, "disagree": 0, "too_close_to_tell": 1}, "mean_difference": 0.024, "mean_absolute_difference_as_percent_of_the_mean_size": 1.8, "mean_absolute_difference_in_changes_between_members_as_percent_of_their_mean_size": 1.5}, "PBEsol against r²SCAN": {"on_each_member's_sign": {"agree": 5, "disagree": 0}, "on_each_pair's_order": {"agree": 9, "disagree": 0, "too_close_to_tell": 1}, "mean_difference": -0.094, "mean_absolute_difference_as_percent_of_the_mean_size": 6.9, "mean_absolute_difference_in_changes_between_members_as_percent_of_their_mean_size": 6.5}}}]}